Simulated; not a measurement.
{"formula": "CaAl2", "space_group": "Fd-3m", "property": "the elastic constants, and the bulk, shear and Young's moduli", "method": {"name": "small strains, starting from the crystal as relaxed in optB88-vdW", "program": "VASP 6.6.1", "run_in": "optB88-vdW", "as_run": ["VASP strained the relaxed crystal, in optB88-vdW."], "in_general": "The cell is strained slightly along each independent direction, its atoms are relaxed, and the elastic constants are read from the stresses, in the ground state's own method and magnetic order. The moduli are Hill's means for a dense polycrystal at 0 K. They say how a perfect crystal gives at first, and nothing of when it yields or breaks. Our DFT code, VASP or ABINIT gives the forces and stresses, and our own scripts fit the constants to them. Outside our DFT code they also relax the atoms, and they correct VASP's stress for its cutoff."}, "notes": ["VASP strained the relaxed crystal, in optB88-vdW."], "values": {"bulk_modulus_in_GPa": 57, "shear_modulus_in_GPa": 40, "Young's_modulus_in_GPa": 97}, "structure": {"origin_choice": 2, "cell": {"a": 7.977}, "sites": [["Ca", "8a", 0.125, 0.125, 0.125], ["Al", "16d", 0.5, 0.5, 0.5]], "relaxed_in": "optB88-vdW", "starting_structure": "a measured one from the Crystallography Open Database"}, "notes_on_the_results": {"notes": ["Elastic constants in GPa (atoms relaxed under strains of about 2%): C₁₁ = 112, C₁₂ = 29.7, C₄₄ = 39.2.", "A polycrystal, by Hill's mean: bulk modulus 57.2 GPa, shear modulus 40.0 GPa, Young's modulus 97.3 GPa, Poisson's ratio 0.22."]}, "run_times": {"this_calculation": ["The learned potential PET-OMat, finite-difference Hessian to precondition DFT's relaxation, 2 runs (6 atoms): 10 s each on 4 vCPUs (AMD EPYC).", "VASP, optB88-vdW relaxation in a fixed cell for the elastic constants, 2 runs (6 atoms, 12×12×12 k-mesh, 2 steps): 2.6 to 3.6 min each on 16 vCPUs.", "Together these used 1.7 vCPU-hours."]}}